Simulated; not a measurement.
{"formula": "Rb2(SH)Br", "space_group": "P2_1/m", "property": "Bader charges", "method": {"name": "r²SCAN+rVV10, with Bader's analysis of the density", "program": "our DFT code", "known_error": "In our tests on over 100 crystals, our DFT code's and VASP's mean charges of an element differed by 0.01 e in the median, and by about 0.3 e at most, in perchlorates, where our DFT code's match a calculation with all the electrons."}, "notes": ["A Bader charge is not an oxidation state: in a salt it's usually smaller, and in an alloy it also counts how the atoms share the space.", "Our own script averages the atoms' charges, and gives any maximum of the density on a bond between two like atoms of a non-metal or metalloid to those atoms.", "The remaining notes are on the crystal's structure and ground state.", "The gap in r²SCAN+rVV10 is typically 20 to 30% too narrow, by our tests."], "values": {"mean_charges_e": {"Rb": 0.83, "H": -0.12, "S": -0.7, "Br": -0.84}, "mean_basin_volumes_Å3": {"Rb": 29.6, "H": 8.0, "S": 40.0, "Br": 48.2}}, "structure": {"cell": {"a": 6.83, "b": 5.034, "c": 9.215, "beta": 98.22}, "sites": [["Rb", "2e", 0.2207, 0.25, 0.3755], ["Rb", "2e", 0.2644, 0.25, 0.8928], ["H", "2e", 0.6302, 0.25, 0.7465], ["S", "2e", 0.7655, 0.25, 0.868], ["Br", "2e", 0.7208, 0.25, 0.367]], "relaxed_in": "r²SCAN+rVV10", "starting_structure": "a calculated one from the Alexandria database"}, "ground_state": {"method": "r²SCAN+rVV10", "program": "our DFT code", "energy_above_hull_meV_per_atom": 14, "magnetic_order": "none"}, "run_times": {"this_property": ["Our DFT code, r²SCAN+rVV10 single point with Bader charges (10 atoms, 120 k-points): 34 s on 4 vCPUs (Intel Xeon)."]}}